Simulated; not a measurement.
{"formula": "CdIn4As4Se", "space_group": "R3m", "property": "effective masses", "method": {"name": "r²SCAN+rVV10 without spin–orbit coupling or phonons, as the bare bands' conductivity masses, averaged over each edge's carriers at 300 K", "program": "The DFT code and BoltzTraP2 26.3.1"}, "notes": ["A carrier's mass is the harmonic mean over directions.", "The distance to the next band is the least at one k-point, among the states within 0.1 eV of the edge.", "A density-of-states mass gives the effective density of states at 300 K, and can lie under the conductivity mass where a band isn't parabolic.", "Spin–orbit coupling on its heavy atoms can change the masses markedly.", "Spin–orbit coupling splits a degenerate valence top, and can make the holes' density-of-states mass lighter."], "caution": "Some of these results are doubtful; see the notes after them.", "values": {"electron_mass_mₑ": 0.026, "electron_masses_by_direction_mₑ": {"in the ab plane": 0.023, "along c": 0.034}, "electron_density_of_states_mass_mₑ": 0.021, "effective_density_of_conduction_states_at_300_K_per_cm3": 7.9e+16, "conduction_bottom_at": "Γ", "distance_to_the_next_conduction_band_eV": 0.89, "hole_mass_mₑ": 0.62, "hole_masses_by_direction_mₑ": {"in the ab plane": 0.42, "along c": 7.7}, "hole_density_of_states_mass_mₑ": 1.3, "effective_density_of_valence_states_at_300_K_per_cm3": 3.7e+19, "valence_top_at": "Γ", "distance_to_the_next_valence_band_eV": 0.0}, "structure": {"cell": {"a": 4.3, "c": 52.848}, "sites": [["Cd", "3a", 0, 0, 0], ["In", "3a", 0, 0, 0.1983], ["In", "3a", 0, 0, 0.3986], ["In", "3a", 0, 0, 0.5978], ["In", "3a", 0, 0, 0.7984], ["As", "3a", 0, 0, 0.049], ["As", "3a", 0, 0, 0.2484], ["As", "3a", 0, 0, 0.4488], ["As", "3a", 0, 0, 0.8486], ["Se", "3a", 0, 0, 0.6474]], "relaxed_in": "r²SCAN+rVV10", "starting_structure": "a calculated one, made by putting other elements into a structure from the Materials Project or the Crystallography Open Database and relaxing it with the learned potential PET-OMat"}, "ground_state": {"method": "r²SCAN+rVV10", "program": "dft", "energy_above_hull_meV_per_atom": 8, "magnetic_order": "none"}, "notes_on_the_results": {"notes": ["Two bands meet at the valence top.", "The gap of these bands, 0.14 eV, is well under HSE06's with spin–orbit coupling, 0.31, so a light band's mass is probably too light.", "The remaining notes are on the crystal's structure and ground state.", "In r²SCAN+rVV10, a gap as narrow as this crystal's is often half the real one, or less."], "on_the_method": {"known_error": "These bands' gap is far from HSE06's, which our tests don't cover, and a light band's mass can then be off by a factor of two or more."}}, "run_times": {"this_property": ["r²SCAN+rVV10 single point with band energies (10 atoms, 100 k-points, bands at 28 k-points): 22 s on 4 vCPUs (AMD EPYC).", "r²SCAN+rVV10 single point with band energies, 5 runs (10 atoms, 100 k-points): from 29 s (bands at 80 k-points) to 57 s (bands at 320 k-points) on 16 vCPUs, summing to 3.3 min.", "BoltzTraP2, band interpolation and Boltzmann transport (10 atoms, 6 bands, 358 irreducible k-points): 9 s on 4 vCPUs (Intel Xeon).", "Together these used 55 vCPU-minutes."]}}